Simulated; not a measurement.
{"formula": "K2SnBr4", "space_group": "P2_12_12", "property": "band gap under pressure", "method": {"name": "r²SCAN+rVV10, from cells of slightly less and more volume with the shape and atoms relaxed, at 0 K", "program": "dft", "known_error": "In our tests of r²SCAN on nine mostly stiff crystals without moments, the gap's dE/d ln V was on average 1.0 eV from the measured one and its dE/dP 7 meV per GPa, though a soft crystal's error per GPa can be many times that."}, "notes": ["The slopes leave out spin–orbit coupling, which can change them.", "The remaining notes are on the crystal's structure and ground state.", "The gap of a halide in r²SCAN+rVV10 is typically 25 to 35% too narrow, by our tests."], "caution": "Some of these results are doubtful; see the notes after them.", "structure": {"cell": {"a": 8.145, "b": 13.077, "c": 4.55}, "sites": [["K", "4c", 0.0895, 0.3172, 0.0005], ["Sn", "2a", 0, 0, 0.5141], ["Br", "4c", 0.1322, 0.7913, 0.5027], ["Br", "4c", 0.2342, 0.0502, 0.9867]], "relaxed_in": "r²SCAN+rVV10", "starting_structure": "a guess, made by putting other elements into another crystal's structure, and relaxing or resizing it with learned potentials"}, "values": {"gap_slope_with_pressure_meV_per_GPa": null, "gap_slope_with_log_volume_eV": null, "least_direct_gap_slope_with_log_volume_eV": null, "hydrostatic_bulk_modulus_GPa": 15.9}, "ground_state": {"method": "r²SCAN+rVV10", "program": "dft", "energy_above_hull_meV_per_atom": 11, "band_gap_eV": 2.53, "band_gap_with_spin_orbit_eV": 2.48, "magnetic_order": "none"}, "notes_on_the_results": {"notes": ["With 2% less and more volume (steps of 0.02 in ln V), and the shape and atoms relaxed, the pressure changes by +0.36 and −0.28 GPa, which is a bulk modulus of 15.9 GPa. Each 1% of volume changes a by 0.20%, b by 0.39% and c by 0.41%.", "The r²SCAN+rVV10 gap changes by −35 meV when squeezed and by +65 meV when stretched. Those make no single slope. The squeezed side alone gives a dE/d ln V of 1.74 eV and the stretched side 3.27, and neither counts as a result.", "The least direct gap changes by −37 meV when squeezed and by +63 meV when stretched. Those make no single slope. The squeezed side alone gives a dE/d ln V of 1.86 eV and the stretched side 3.13, and neither counts as a result.", "The remaining notes are on the crystal's structure and ground state.", "The crystal's relaxation began in space group P2 with 14 atoms in the primitive cell, and ended within 0.03 Å of the higher symmetry of space group P2_12_12."]}, "run_times": {"this_property": ["r²SCAN+rVV10 relaxation in a fixed cell, 8 runs (14 atoms, 96 k-points): from 13 s (1 step) to 55 s (6 steps) on 16 vCPUs, summing to 4.0 min.", "r²SCAN+rVV10 single point with band energies, 3 runs (14 atoms, 24 k-points): from 8 s (bands at 29 k-points) to 15 s (bands at 25 k-points) on 16 vCPUs (Intel Xeon), summing to 33 s.", "Together these used 73 vCPU-minutes."]}}